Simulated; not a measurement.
{"series": "Guests making the same hops into vacancies of amorphous Ti₆₀Ni₄₀: hop 3, between sites of Ti", "what_changes": "the guest", "about": "These values are gathered from the members' own records, and the series may have further members that aren't given here. A pair of members is compared in the methods that have both. The methods disagree on it if two put it in opposite orders, each by more than any stated margin, and it's otherwise too close to tell if one is within that margin. Signs are counted likewise. A percentage is null where the mean size is within the margin. Agreement between methods doesn't show that they're right.", "quantities": [{"quantity": "the energy of putting the guest on that site, against both elements, in eV", "methods_and_checks": ["Plane-wave PAW DFT, on paths that a learned potential proposed, in cells of 100 to 120 atoms that learned potentials quenched. The other methods are single points on them, and PBEsol's and RPBE's are scaled to their own volumes. This missed its check. In 14 cases in glasses of metals alone, changes between guests in the main method's mean activation over the host's own atom were set against those in measured activation energies of diffusion (Hahn et al., 1987; Dörner and Mehrer, 1991; Sharma et al., 1994; Faupel et al., 2003). They were off by a mean of 0.28 eV, or 99% of their measured size, and 3 of the 6 over 0.3 eV had the right sign. No barrier, binding, substitution energy or vacancy's energy was checked by itself. Sites differ, and one guest's barriers in one host scatter by a median 60% of their mean."], "members": [{"member": "Li"}, {"member": "Be"}, {"member": "B"}, {"member": "Na"}, {"member": "Mg"}, {"member": "Al"}, {"member": "Si"}, {"member": "P"}, {"member": "K"}, {"member": "V"}, {"member": "Cr"}, {"member": "Mn"}, {"member": "Fe"}, {"member": "Co"}, {"member": "Ni"}, {"member": "Cu"}, {"member": "Zn"}, {"member": "Ga"}, {"member": "Ge"}, {"member": "Y"}, {"member": "Zr"}, {"member": "Nb"}, {"member": "Mo"}, {"member": "Ru"}, {"member": "Rh"}, {"member": "Pd"}, {"member": "Ag"}, {"member": "In"}, {"member": "Sn"}, {"member": "Sb"}, {"member": "La"}, {"member": "Hf"}, {"member": "Ta"}, {"member": "W"}, {"member": "Re"}, {"member": "Ir"}, {"member": "Pt"}, {"member": "Au"}]}, {"quantity": "the guest's binding to the vacancy, positive where they attract, in eV", "methods_and_checks": ["Plane-wave PAW DFT, on paths that a learned potential proposed, in cells of 100 to 120 atoms that learned potentials quenched. The other methods are single points on them, and PBEsol's and RPBE's are scaled to their own volumes. This missed its check. In 14 cases in glasses of metals alone, changes between guests in the main method's mean activation over the host's own atom were set against those in measured activation energies of diffusion (Hahn et al., 1987; Dörner and Mehrer, 1991; Sharma et al., 1994; Faupel et al., 2003). They were off by a mean of 0.28 eV, or 99% of their measured size, and 3 of the 6 over 0.3 eV had the right sign. No barrier, binding, substitution energy or vacancy's energy was checked by itself. Sites differ, and one guest's barriers in one host scatter by a median 60% of their mean."], "members": [{"member": "Li"}, {"member": "Be"}, {"member": "B"}, {"member": "Na"}, {"member": "Mg"}, {"member": "Al"}, {"member": "Si"}, {"member": "P"}, {"member": "K"}, {"member": "V"}, {"member": "Cr"}, {"member": "Mn"}, {"member": "Fe"}, {"member": "Co"}, {"member": "Ni"}, {"member": "Cu"}, {"member": "Zn"}, {"member": "Ga"}, {"member": "Ge"}, {"member": "Y"}, {"member": "Zr"}, {"member": "Nb"}, {"member": "Mo"}, {"member": "Ru"}, {"member": "Rh"}, {"member": "Pd"}, {"member": "Ag"}, {"member": "In"}, {"member": "Sn"}, {"member": "Sb"}, {"member": "La"}, {"member": "Hf"}, {"member": "Ta"}, {"member": "W"}, {"member": "Re"}, {"member": "Ir"}, {"member": "Pt"}, {"member": "Au"}]}, {"quantity": "the hop's barrier, in eV", "methods_and_checks": ["Plane-wave PAW DFT, on paths that a learned potential proposed, in cells of 100 to 120 atoms that learned potentials quenched. The other methods are single points on them, and PBEsol's and RPBE's are scaled to their own volumes. This missed its check. In 14 cases in glasses of metals alone, changes between guests in the main method's mean activation over the host's own atom were set against those in measured activation energies of diffusion (Hahn et al., 1987; Dörner and Mehrer, 1991; Sharma et al., 1994; Faupel et al., 2003). They were off by a mean of 0.28 eV, or 99% of their measured size, and 3 of the 6 over 0.3 eV had the right sign. No barrier, binding, substitution energy or vacancy's energy was checked by itself. Sites differ, and one guest's barriers in one host scatter by a median 60% of their mean."], "members": [{"member": "Li"}, {"member": "Be"}, {"member": "B"}, {"member": "Na"}, {"member": "Mg"}, {"member": "Al"}, {"member": "Si"}, {"member": "P"}, {"member": "K"}, {"member": "Ti"}, {"member": "V"}, {"member": "Cr"}, {"member": "Mn"}, {"member": "Fe"}, {"member": "Co"}, {"member": "Ni"}, {"member": "Cu"}, {"member": "Zn"}, {"member": "Ga"}, {"member": "Ge"}, {"member": "Y"}, {"member": "Zr"}, {"member": "Nb"}, {"member": "Mo"}, {"member": "Ru"}, {"member": "Rh"}, {"member": "Pd"}, {"member": "Ag"}, {"member": "In"}, {"member": "Sn"}, {"member": "Sb"}, {"member": "La"}, {"member": "Hf"}, {"member": "Ta"}, {"member": "W"}, {"member": "Re"}, {"member": "Ir"}, {"member": "Pt"}, {"member": "Au"}]}, {"quantity": "the energy of forming the vacancy beside the guest and making the hop, over that for the host's own atom, in eV", "methods_and_checks": ["Plane-wave PAW DFT, on paths that a learned potential proposed, in cells of 100 to 120 atoms that learned potentials quenched. The other methods are single points on them, and PBEsol's and RPBE's are scaled to their own volumes. This missed its check. In 14 cases in glasses of metals alone, changes between guests in the main method's mean activation over the host's own atom were set against those in measured activation energies of diffusion (Hahn et al., 1987; Dörner and Mehrer, 1991; Sharma et al., 1994; Faupel et al., 2003). They were off by a mean of 0.28 eV, or 99% of their measured size, and 3 of the 6 over 0.3 eV had the right sign. No barrier, binding, substitution energy or vacancy's energy was checked by itself. Sites differ, and one guest's barriers in one host scatter by a median 60% of their mean."], "members": [{"member": "Li"}, {"member": "Be"}, {"member": "B"}, {"member": "Na"}, {"member": "Mg"}, {"member": "Al"}, {"member": "Si"}, {"member": "P"}, {"member": "K"}, {"member": "V"}, {"member": "Cr"}, {"member": "Mn"}, {"member": "Fe"}, {"member": "Co"}, {"member": "Ni"}, {"member": "Cu"}, {"member": "Zn"}, {"member": "Ga"}, {"member": "Ge"}, {"member": "Y"}, {"member": "Zr"}, {"member": "Nb"}, {"member": "Mo"}, {"member": "Ru"}, {"member": "Rh"}, {"member": "Pd"}, {"member": "Ag"}, {"member": "In"}, {"member": "Sn"}, {"member": "Sb"}, {"member": "La"}, {"member": "Hf"}, {"member": "Ta"}, {"member": "W"}, {"member": "Re"}, {"member": "Ir"}, {"member": "Pt"}, {"member": "Au"}]}]}